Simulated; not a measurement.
{"formula": "SmTe2", "space_group": "P4/nmm", "property": "Seebeck coefficient against doping and temperature", "of": {"carriers": "electrons"}, "method": {"name": "Boltzmann equation at a constant relaxation time, on HSE06's bands without spin–orbit coupling, as our own script fitted them to its levels and r²SCAN's", "program": "Our DFT code and BoltzTraP2 26.3.1", "known_error": "In our tests on five undoped semimetals at 300 K, it had the wrong sign in two, and missed the measured coefficients by 8 to 79 μV/K, while it gave another, Fe₂VAl, a false gap of about 1 eV. In later tests with our DFT code on ScAs and WSi₂, whose bands overlap by over 1 eV, it had the right signs, and missed their small coefficients by up to 7 μV/K. Our only test on a doped crystal whose bands overlap by over 0.1 eV in r²SCAN was Cu₃SbSe₄, which is really a semiconductor, and there it missed measured coefficients by up to 370 μV/K. Those tests were with spin–orbit coupling."}, "notes": ["Each mass is that of one parabolic band with as many electrons and the same conductivity or Seebeck coefficient. Those are of the electrons alone, and count the undoped crystal's own among them. The Seebeck mass is null where no such band was found.", "While one sign of carrier conducts, the coefficient depends on how the relaxation time changes with energy, and not on its length. The second set of values has scattering in proportion to the density of states, which in doped crystals missed measurements by more, nearly always falling short, and sometimes had the wrong sign. Among undoped semimetals it had the measured sign in CoSi, NbP, NbAs, TaAs and ScAs, but on r²SCAN's bands not in Fe₂VAl.", "Doping only moves the Fermi level in the static crystal's bands, which is crude at 10²¹ per cm³. Phonon drag and polarons are left out, and whether the crystal can be so doped or so heated isn't calculated.", "The remaining notes are on the crystal's structure and ground state.", "Sm is calculated as trivalent, with its 4f electrons held in the core, so their moment and levels are left out. Its PAW file is pslibrary's, regenerated with an added f projector that was set by agreement with VASP.", "The ground state's values with spin–orbit coupling are our DFT code's without it, plus the changes that VASP finds in r²SCAN, since our DFT code can't add it with our PAW files that hold 4f electrons in the core."], "caution": "Some of these results are doubtful; see the notes after them.", "structure": {"origin_choice": 2, "cell": {"a": 4.466, "c": 8.971}, "sites": [["Sm", "2c", 0.25, 0.25, 0.2708], ["Te", "2a", 0.75, 0.25, 0], ["Te", "2c", 0.25, 0.25, 0.6299]], "relaxed_in": "r²SCAN+rVV10", "starting_structure": "a calculated one from the Materials Project"}, "values": {"seebeck_coefficient_microvolt_per_K": null}, "ground_state": {"method": "r²SCAN+rVV10", "program": "our DFT code", "energy_above_hull_meV_per_atom": 16, "magnetic_order_without_4f_moments": "none"}, "notes_on_the_results": {"notes": ["The fit to HSE06's levels misses by more than our check allows. The interpolation misses further points by about 15 meV, which is more than our check allows. So the figures are only a guide, and aren't counted as this crystal's values.", "The bands are r²SCAN's, corrected by a fit to HSE06's own levels at 97 k-points. Near the edges the fit misses a point that is left out of it by about 35 meV, on average.", "The bands have an overlap of 4.87 eV, against an overlap of 4.30 eV in r²SCAN. A narrow gap or an overlap can change much with the method, and these results with it. The 4f electrons of Sm are held in the core. That leaves out their moments, which would scatter the carriers, and their levels, which may lie in the gap and trap them.", "Within 0.3 eV of their bottom, the conduction bands have minima at X (2 valleys). Valleys with a barrier of under 15 meV between them count as one.", "These bands leave out spin–orbit coupling, which our DFT code can't give with the PAW files that we made to hold 4f in the core. It would change the coefficient wherever it splits or moves a band's edge. In VASP's r²SCAN, the bands have an overlap of 4.19 eV with it, and an overlap of 4.31 eV without.", "BoltzTraP2 interpolated the bands from 688 k-points that symmetry leaves distinct, and misses further points in and around the overlap by about 15 meV.", "If the real crystal has a gap, even HSE06 may leave it too narrow or closed, since the structure was relaxed without one, which can move the bonds that set it.", "The undoped crystal's own electrons and holes change the coefficient by 10 μV/K or more up to 10²¹ per cm³ at 300 K, up to 10²¹ at 600 K and up to 10²¹ at 900 K, and the second set's often at heavier doping and lower temperature too. Those values, of which some even have their sign reversed, hang on the overlap, and on giving electrons and holes the same relaxation time.", "The undoped values hang on the overlap, and the coefficient above all on the assumption that electrons and holes have the same relaxation time.", "The values without an axis are for grains of all orientations side by side. It can conduct under 5% as well along c as it does at best, so the coefficient there is of little use, and a few carriers of the other sign can set it.", "The highest power factor is sought among the dopings of 10¹⁷ to 10²¹ per cm³ that give the coefficient the carriers' own sign, and leave the Fermi level within 0.5 eV of the overlap. At 600 and 900 K there is no such doping. At 300 K its coefficient is under 100 μV/K in size, so the carriers' own conduction of heat would leave a poor thermoelectric."]}, "run_times": {"this_property": ["Our DFT code, r²SCAN single point, 2 runs (6 atoms): 7 s (75 k-points) and 14 s (486 k-points) on 4 vCPUs (AMD EPYC).", "Our DFT code, r²SCAN single point with band energies, 6 runs (6 atoms, 294 k-points): from 9 s (bands at 9 k-points) to 18 s (bands at 163 k-points) on 4 vCPUs (AMD EPYC), summing to 78 s.", "Our DFT code, r²SCAN single point with band energies, 2 runs (6 atoms, 294 k-points): 10 s (bands at 260 k-points) and 11 s (bands at 258 k-points) on 16 vCPUs (AMD EPYC).", "Gaussian-process model of a hybrid's correction to the bands, 5 runs: 1 s each on 4 vCPUs, summing to 5 s.", "Our DFT code, HSE06 single point with band energies, 4 runs (6 atoms, 75 k-points, light settings): from 2.2 min to 3.4 min (both of those: bands at 20 k-points) on 16 vCPUs (AMD EPYC), summing to 12 min.", "BoltzTraP2, band interpolation and Boltzmann transport (6 atoms, 18 bands, 688 irreducible k-points): 21 s on 4 vCPUs (Intel Xeon).", "BoltzTraP2, band interpolation and search for valleys (6 atoms, 18 bands, 688 irreducible k-points): 13 s on 4 vCPUs (Intel Xeon).", "Together these used 3.4 vCPU-hours."]}}